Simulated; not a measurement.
{"formula": "Er2HfS5", "space_group": "Pnma", "property": "point defect", "of": {"defect": "Hf on Er's site"}, "method": {"name": "HSE06 supercell at one k-point, with the atoms held where r²SCAN left them after a search in PBEsol, and corrected for its size", "program": "VASP 6.6.1, with our DFT code for the band gap and the permittivities, and pydefect 0.10.1 for the correction"}, "notes": ["Charges from +1 to −1 were calculated, in a supercell of 64 atoms whose images lie 10.5 Å apart. There, at one mean-value k-point, away from Γ, VASP relaxed ten defect structures with PBEsol, and then, with r²SCAN, the best at each charge that the defect held. A relaxation stops, often at its first step in the second functional, once it is predicted to gain under 4 meV more in the first or 8 meV in the second, and that gain is counted. One that runs out of steps may have up to 50 meV left. The size correction (after Kumagai and Oba) uses a static permittivity of 16.8 to 19.1 by axis.", "Only the nearest neighbours are listed, so longer bonds may be left out.", "The remaining notes are on the crystal's structure and ground state.", "Er is calculated as trivalent, with its 4f electrons held in the core, so their moment and levels are left out. Its PAW file is pslibrary's, regenerated with an added f projector that was set by agreement with VASP.", "The gap in r²SCAN is typically 20 to 30% too narrow, by our tests.", "The ground state's values with spin–orbit coupling are our DFT code's without it, plus the changes that VASP finds in r²SCAN, since our DFT code can't add it with our PAW files that hold 4f electrons in the core."], "caution": "Some of these results are doubtful; see the notes after them.", "structure": {"cell": {"a": 11.498, "b": 7.657, "c": 7.207}, "sites": [["Er", "8d", 0.1793, 0.003, 0.0191], ["Hf", "4c", 0.4951, 0.25, 0.0757], ["S", "4c", 0.2078, 0.25, 0.3081], ["S", "4c", 0.3193, 0.25, 0.8299], ["S", "4c", 0.497, 0.25, 0.4485], ["S", "8d", 0.0956, 0.036, 0.6598]], "relaxed_in": "r²SCAN", "starting_structure": "a calculated one from the Materials Project"}, "values": {"host_band_gap_eV": 2.08, "stable_charges": [1, 0], "transition_levels": [{"charges": "+1/0", "above_valence_band_eV": null, "below_conduction_band_eV": null}]}, "ground_state": {"method": "r²SCAN", "program": "our DFT code", "energy_above_hull_meV_per_atom": 25, "magnetic_order_without_4f_moments": "none"}, "notes_on_the_results": {"notes": ["VASP then ran HSE06 on three of the defect's structures and on the perfect cell, with the atoms held. Those are the states that were stable in r²SCAN or might become so, with any other spin that lay lowest in PBEsol but that neither of the two could hold, and the hybrid hasn't tested any other charge. The valence-band top is the perfect cell's highest level, moved by r²SCAN's step from its k-point to the true top, and the gap of 2.1 eV is HSE06's by our DFT code. These values leave out spin–orbit coupling, which narrows the ground state's gap by 0.05 eV. The 4f electrons of Er are held in the core, so any band edge, level or trapping that they would bring is left out.", "A carrier is widely spread in the hybrid. In so small a cell its exchange with itself and the size correction then make its level too deep, so that isn't settled.", "As the Fermi level rises through the gap, the defect's charge goes from +1 to 0. (+1/0) isn't settled, and came out 1.92 eV above the valence-band top and 0.16 eV below the conduction-band bottom. No negative state was found to be stable in the gap (though the crossing (0/−1) lies only 0.08 eV inside the conduction band).", "Counting from the valence-band top, the study from r²SCAN's energies, in the same gap, has (+1/0) at 2.01 eV.", "At a charge of +1, it has 8 S at 2.65 to 2.91 Å, where Er had 8 S at 2.77 to 2.96 Å. At a charge of 0, with one unpaired electron and 36% of the atoms' spin on one Hf, it has 8 S at 2.67 to 2.92 Å, where Er had 8 S at 2.77 to 2.96 Å.", "At a charge of 0 a carrier has a wide orbital, which in so small a cell gains up to 0.10 eV too much by exchange with itself, so it may be bound that much less.", "Where Hf has a partly filled d or f shell, its levels are less sure, since its structures and spins come from semilocal functionals, and a hybrid too can misplace such a shell. At a charge of −1 the extra electrons spread widely from each of the search's usual starting structures that settled in PBEsol, whose conduction band lies too low. So four distorted starting structures were relaxed again at a k-point where that band lies 0.36 eV higher. None gave a settled structure with those electrons localised in the gap. A DX centre isn't ruled out."], "on_the_method": {"known_error": "This sort of defect wasn't checked systematically, but donors' levels deeper than 0.1 eV were 0.3 eV from measured ones on average, and anion vacancies' 0.5 eV."}}, "run_times": {"this_property": ["Our DFT code, r²SCAN single point (32 atoms, 18 k-points): 33 s on 4 vCPUs (Intel Xeon).", "Our DFT code, HSE06 single point (32 atoms, 18 k-points): 3.0 min on 32 vCPUs (Intel Xeon).", "Our DFT code, r²SCAN single point with band energies (32 atoms, 32 k-points, bands at 4 k-points): 16 s on 16 vCPUs (AMD EPYC).", "Our DFT code, r²SCAN DFPT Γ-point phonons, permittivity and Born charges with their ground state (32 atoms, 24 k-points, 144-point k-mesh for the field's response in a reduced basis): 31 min on 16 vCPUs (AMD EPYC).", "pydefect, finite-size charge corrections, 12 runs: 2 to 3 s each on 4 vCPUs (AMD EPYC), summing to 29 s.", "Its runs, timed or not, include those on the perfect crystal, and the semilocal search for the defect's structures."]}}